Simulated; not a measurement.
{"formula": "SrPd2GeSb", "space_group": "P4/nmm", "property": "plasma frequency and Fermi velocity", "method": {"name": "r²SCAN", "program": "The DFT code and BoltzTraP2 26.3.1", "known_error": "In our tests on 28 metals, its plasma frequencies missed the measured ones by 13% in the median and were mostly too high, most of all in the magnets Fe and FeSn, at 1.7 and 2.6 times the measured."}, "notes": ["BoltzTraP2 interpolated the bands from 4356 irreducible k-points. The sums over the Fermi surface are at 300 K, without spin–orbit coupling. The plasma frequency is Drude's, unscreened. All electrons are taken to have one mean free path λ, which isn't calculated. Correlations that make electrons heavier are left out."], "structure": {"origin_choice": 2, "cell": {"a": 4.522, "c": 10.534}, "sites": [["Sr", "2c", 0.25, 0.25, 0.2593], ["Pd", "2a", 0.75, 0.25, 0], ["Pd", "2c", 0.25, 0.25, 0.6104], ["Ge", "2b", 0.75, 0.25, 0.5], ["Sb", "2c", 0.25, 0.25, 0.8634]], "relaxed_in": "r²SCAN", "starting_structure": "a calculated one from the Open Quantum Materials Database"}, "values": {"plasma_frequency_eV": 4.97, "rms_fermi_velocity_1e5_m_per_s": 6.43, "resistivity_times_mean_free_path_1e-16_ohm_m2": 13.4, "lowest_plasma_frequency_eV": 3.88, "highest_plasma_frequency_eV": 5.44, "resistivity_times_mean_free_path_along_best_axis_1e-16_ohm_m2": 11.3, "resistivity_times_mean_free_path_along_worst_axis_1e-16_ohm_m2": 21.3}, "ground_state": {"method": "r²SCAN", "program": "dft", "energy_above_hull_meV_per_atom": 2, "magnetic_order": "none"}, "notes_on_the_results": {"notes": ["The plasma frequency is 5.44 eV in the ab plane and 3.88 along c, with a root mean square of 4.97. On their own k-mesh, these sums have 0.49 states per eV and atom at the Fermi level.", "The resistivity times λ is 11.3 × 10⁻¹⁶ Ω m² in the ab plane and 21.3 along c, with a harmonic mean of 13.4."]}, "run_times": {"this_property": ["r²SCAN single point with band energies (10 atoms, 196 k-points, bands at 50 k-points): 13 s on 4 vCPUs (AMD EPYC).", "r²SCAN single point with band energies, 14 runs (10 atoms, 196 k-points): from 10 s (bands at 252 k-points) to 32 s (bands at 1,089 k-points) on 16 vCPUs (AMD EPYC), summing to 5.3 min.", "BoltzTraP2, band interpolation and Boltzmann transport, 5 runs (10 atoms, 6 bands): from 5 s (50 irreducible k-points) to 19 s (1,560 irreducible k-points) on 4 vCPUs (AMD EPYC), summing to 43 s.", "BoltzTraP2, band interpolation and Boltzmann transport (10 atoms, 6 bands, 4,356 irreducible k-points): 99 s on 32 vCPUs (AMD EPYC).", "Together these used 2.4 vCPU-hours."]}}